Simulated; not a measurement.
{"what": "Modifying a surface, as before an etch: O replaced by 2 F, on fluorinated wurtzite ZnO(0001), with 5.6 bridging F per nm²", "coverage": "2 exchanges in the cell, which is 1.8 per nm², or 1/6 for each (1×1) cell of the unreconstructed face", "series": "The coverage changes, through 1, 2, 3, 4 and 6 in the cell.", "method": "Plane-wave PAW DFT in our DFT code, with a smooth cutoff centred on 570 eV, a Γ-centred 2×2 mesh, a dipole correction, and Gaussian smearing of 0.02 eV, extrapolated to zero. Slabs and gases were relaxed in r²SCAN+rVV10. RPBE, rev-vdW-DF2 and HSE06 are single points on the r²SCAN+rVV10 structures and lattice, and of those only rev-vdW-DF2 has dispersion. The cell keeps the untreated lattice, so a modified layer can be strained. Energies have no zero-point, thermal or spin–orbit terms, and none is a barrier. Each slab's energy had a search for lower electronic states, spin-polarised ones included (a lighter one in HSE06). Each gas is the lowest of a few shapes, in each functional's own lowest spin, which needn't be the measured ground state.", "starting_surface": "Zn₄₈F₆H₆O₄₈, over 108.1 Å². The slab was cut from the bulk crystal, with 4 bilayers, of which the lowest 2 are held. It has one F for every two top Zn, at places that were sought with the learned potential PET-MAD and ranked in r²SCAN+rVV10. Its back has H on half of the O, which fills its bands. The slab is undoped, so the field of the crystal's spontaneous polarisation isn't screened by carriers.", "search": "Basin hopping with short anneals, on the learned potentials PET-MAD-XS and PET-MAD-S (1.6), which have no spin, tried 6,337 structures, with the added atoms on the surface, in its bonds and beneath it. From the lowest, 200 more were tried on another learned potential. The lowest structures at a lower coverage (repeated at other sites) were also tried here, first on a learned potential. The surface's own atoms could move, but none was added or lost beyond the exchange, which fixes only the net composition. A structure didn't count if a molecule had come off, if two like added atoms had bonded, if one lay among the held atoms, or if it stood over 6 Å above the starting top. DFT calculated 20 of them and relaxed 19, with PET-MAD-S choosing the optimiser's steps. The lowest in this cell needn't be the real surface's form, nor one that it can reach.", "known_errors": "This surface's values haven't been checked against measurements. On elemental metals, r²SCAN+rVV10 overbound 14 measured adatoms by a mean 12% of their bonds (0.41 eV), and RPBE erred by 5%. Against nine measured enthalpies of reactions among main-group gases, the bare electronic energies were off by a mean 2% (0.16 eV) in r²SCAN+rVV10, 8% in RPBE, 5% in rev-vdW-DF2 and 2% in HSE06. Against four of tungsten's fluorides, which also lack spin–orbit coupling, r²SCAN+rVV10 overbound by a mean 7% (0.9 eV). Removal energies haven't been checked against measurements, and aren't etch rates. They can jump by several eV between coverages, with how well the hole heals. Of about 1,600 whose remaining atoms another calculation also reached, a fifth were over 10% lower with the rest in its lowest known form. RPBE's removal energies can be far below the others'. In one test each on Si, TiN and HfO₂, relaxing the slabs in RPBE at its own volume raised them by 1, 5 and 19% (up to 0.65 eV), which closed under a fifth of that difference. A second search, twice as hard and from another seed, ended over 0.05 eV a cell above or below the first in 3 of 78 plain overlayers, and in 33 of 76 rebuilt layers. Those 33 differed by a median 3% of the mean reaction energy (0.04 eV), and four by over 10%. On the same structures and one k-point, VASP differed from our DFT code by a mean 0.7% in both 173 reaction energies (0.01 eV) and 100 removal energies (0.03 eV). Lower structures can still have been missed. A rebuilt layer's shift of levels depends on the structure that its search ended in, which all the methods share. In 76 such layers a second search moved it by a mean 22% (0.24 eV) in r²SCAN+rVV10, and by up to 2 eV, with a change of sign. It moved 78 plain overlayers' shifts by a mean 4%, and seven of those by 0.05 to 0.5 eV.", "lowest_structure_in_r²SCAN+rVV10": "Back bonds broken in the cell, besides those of the atoms that were exchanged: 2 (2 of them to the starting surface's bridging OH, NHₓ or F). Added atoms that lie beneath a neighbour: 2. New bonds among the surface's own atoms: 2 Zn–F.", "reaction_energies_eV (negative is downhill)": [{"reaction": "O(surface) + 2 HF(g) → 2 F(surface) + H₂O(g)", "mean_from_the_starting_surface": {"r²SCAN+rVV10": -1.85, "RPBE": -1.3, "rev-vdW-DF2": -1.51, "HSE06": -1.61}, "methods_on_its_sign": "they agree", "mean_from_1_to_2_in_the_cell": {"r²SCAN+rVV10": -1.75, "RPBE": -1.24, "rev-vdW-DF2": -1.43, "HSE06": -1.51}}, {"reaction": "O(surface) + F₂(g) → 2 F(surface) + 1/2 O₂(g)", "mean_from_the_starting_surface": {"r²SCAN+rVV10": -4.99, "RPBE": -4.34, "rev-vdW-DF2": -4.5, "HSE06": -4.81}, "methods_on_its_sign": "they agree"}], "taking_off_an_atom": {"about": "The energy to take one atom of the surface into the gas, alone or with ligands from within 5 Å. PET-MAD-S ranked up to 12 unlike atoms that have enough within that reach, mostly with only their own and the nearest others, and DFT relaxed what the easiest of those left behind. That had no further search, so each value is an upper bound on its reaction's energy in this cell. A lone atom was taken from a modified site. Bonds and moves are net changes, since a like atom can drop into the hole. Only these products were tried.", "from_this_surface": [{"leaves_as": "ZnF₂(g)", "its_unpaired_electrons_in_r²SCAN+rVV10": 0, "energy_eV": {"r²SCAN+rVV10": 4.28, "RPBE": 2.23, "rev-vdW-DF2": 3.41, "HSE06": 3.34}, "methods_on_the_sign": "they agree", "bonds_cut": {"Zn–O": 1, "Zn–F": 7}, "its_ligands": "It had 2 of its 2 ligands already.", "atoms_tried": 12, "largest_move_of_the_rest_Å": 0.48}]}, "the_modified_layer": {"about": "All in r²SCAN+rVV10, as means over each group. For the surface's own atoms, two numbers are the values before and after the modification. Bonds are judged by distance. A back bond joins two of the starting surface's atoms, other than H and terminal groups, and counts as broken once it's 25% longer or another atom has gone into it. ICOHP (more negative for a stronger covalent bond, and not a bond energy) and the bond order ICOBI come from our DFT code's own, still provisional projection, and compare only between bonds of the same elements. Bader's charges are left out where their basins are in doubt. Löwdin's depend on the projection, and show only trends.", "added_atoms": [{"atoms": "2 F, bonded to 3 Zn", "height_over_those_Å": 1.01, "Bader_charge_e": -0.77, "Löwdin_charge_e": -0.72, "F–Zn": {"length_Å": 2.091, "range_Å": [1.98, 2.15], "ICOHP_eV": -1.15, "ICOBI": 0.13}}, {"atoms": "1 F, bonded to 3 Zn, with at least one of those over 0.6 Å above it", "height_over_those_Å": -0.09, "Bader_charge_e": -0.8, "Löwdin_charge_e": -0.74, "F–Zn": {"length_Å": 2.096, "range_Å": [1.97, 2.25], "ICOHP_eV": -1.05, "ICOBI": 0.11}}, {"atoms": "1 F, bonded to 4 Zn, with at least one of those over 0.6 Å above it", "height_over_those_Å": -0.37, "Bader_charge_e": -0.79, "Löwdin_charge_e": -0.73, "F–Zn": {"length_Å": 2.204, "range_Å": [1.95, 2.35], "ICOHP_eV": -0.87, "ICOBI": 0.09}}], "lowest_and_highest_added_atom_over_the_starting_top_Å": [-2.06, 0.11], "mean_distance_to_the_nearest_like_added_atom_Å": {"F": 3.11}, "the_surface's_atoms": [{"atoms": "6 Zn, bonded to 1 F of the added atoms", "rise_Å": 0.1, "Bader_charge_e": [1.33, 1.38], "change_of_Löwdin_charge_e": 0.02, "back_bonds_an_atom": {"before": 4.3, "kept": 3.7, "lost_in_the_exchange": 0.7, "new": {"F": 0.2}}, "kept_back_bonds": {"to": "F, O", "length_Å": [2.02, 2.022], "ICOHP_eV": [-1.74, -1.71], "ICOBI": [0.223, 0.216]}}, {"atoms": "2 Zn, bonded to 2 F of the added atoms", "rise_Å": 0.22, "Bader_charge_e": [1.34, 1.43], "change_of_Löwdin_charge_e": 0.04, "back_bonds_an_atom": {"before": 4.5, "kept": 3.5, "lost_in_the_exchange": 1.0}, "kept_back_bonds": {"to": "F, O", "length_Å": [2.047, 2.028], "ICOHP_eV": [-1.58, -1.6], "ICOBI": [0.204, 0.199]}}, {"atoms": "1 Zn, bonded to 3 F of the added atoms", "rise_Å": 0.57, "Bader_charge_e": [1.32, 1.48], "change_of_Löwdin_charge_e": 0.07, "back_bonds_an_atom": {"before": 4.0, "kept": 2.0, "lost_in_the_exchange": 2.0, "new": {"F": 1.0}}, "kept_back_bonds": {"to": "F, O", "length_Å": [1.999, 2.027], "ICOHP_eV": [-1.64, -1.53], "ICOBI": [0.202, 0.188]}}], "broken_back_bonds_in_the_cell": 2}, "levels_eV": {"about": "The edges are the highest filled and lowest empty levels on the mesh, from the vacuum over the top face. The whole slab's are often states of its untreated back, so the upper half's take only levels with a third or more of their weight above about the starting slab's middle, and can jump by 1 eV or more as a level crosses that share. They are a thin slab's, which may be surface states, and aren't the bulk's ionisation energy or electron affinity.", "edges": {"r²SCAN+rVV10": {"before": {"whole_slab": [-6.83, -5.19], "upper_half": [-6.83, -5.19]}, "after": {"whole_slab": [-7.16, -5.48], "upper_half": [-7.16, -5.48]}}, "HSE06": {"before": {"whole_slab": [-7.66, -4.72], "upper_half": [-7.66, -4.72]}, "after": {"whole_slab": [-8.04, -5.07], "upper_half": [-8.04, -5.07]}}}, "rise_of_the_vacuum_level_over_the_held_atoms'_potential": {"r²SCAN+rVV10": 0.35, "RPBE": 0.32, "rev-vdW-DF2": 0.31, "HSE06": 0.4}}, "other_structures": {"others_that_r²SCAN+rVV10_relaxed_to_within_0.01_to_0.2_eV_a_cell": 7, "some_with_other_sites_or_bonds (which needn't be the next lowest)": [{"r²SCAN+rVV10_energy_above_this_one_eV_a_cell": 0.12, "added_atoms": "1 F bonded to 2 Zn; 1 F bonded to 3 Zn; 1 F bonded to 3 Zn, with at least one of those over 0.6 Å above it; 1 F bonded to 4 Zn, with at least one of those over 0.6 Å above it. Broken bonds of the surface's own: 2. New ones: 2."}, {"r²SCAN+rVV10_energy_above_this_one_eV_a_cell": 1.31, "added_atoms": "2 F bonded to 2 Zn; 2 F bonded to 3 Zn. Broken bonds of the surface's own: 0."}]}, "structure": {"about": "Relaxed in r²SCAN+rVV10, in Cartesian Å, and without its 54 deepest atoms.", "cell": [[11.174, 0.0, 0.0], [-5.587, 9.677, 0.0], [0.0, 0.0, 30.0]], "added": ["F 8.55 1.60 12.75", "F 2.82 1.75 12.59", "F 1.90 3.27 10.66", "F 4.58 1.74 10.58"], "others": ["F 5.54 9.48 12.71", "F -0.30 6.58 12.70", "F 2.66 4.90 12.67", "F 5.60 3.18 12.66", "F 0.14 3.19 12.62", "F 5.39 0.20 12.59", "Zn 3.72 3.36 11.88", "Zn 6.71 1.59 11.83", "Zn 0.72 4.96 11.80", "Zn 0.88 1.50 11.74", "Zn 3.69 0.14 11.53", "Zn 9.35 0.03 11.52", "Zn -1.75 3.04 11.46", "Zn 0.65 8.12 11.46", "Zn 6.34 8.13 11.37", "Zn -1.87 6.46 11.34", "Zn 6.43 4.65 11.29", "Zn 3.46 6.31 11.27", "O 7.33 6.42 11.03", "O 1.86 9.59 10.90", "O -3.73 9.65 10.83", "O 4.47 7.92 10.83", "O 7.52 3.15 10.80", "O -1.07 4.78 10.80", "O 1.61 6.49 10.79", "O 4.57 4.80 10.75", "O -1.17 8.16 10.70", "O -0.82 1.50 10.68", "Zn 1.82 9.63 8.96", "Zn 7.37 6.42 8.95", "Zn -3.79 9.64 8.90", "Zn 7.43 3.16 8.86", "Zn 1.73 6.44 8.86", "Zn -1.04 4.78 8.85", "Zn 4.52 8.02 8.84", "Zn 4.56 4.81 8.79", "Zn 10.18 1.55 8.77", "Zn -1.05 8.05 8.76", "Zn 1.79 3.20 8.72", "Zn 4.59 1.59 8.61", "O 6.43 8.01 8.26", "O 6.47 4.80 8.25", "O 6.48 1.56 8.21", "O 0.83 8.07 8.21", "O 0.83 4.81 8.21", "O 0.90 1.57 8.19", "O -1.99 6.41 8.18", "O 3.59 6.41 8.16", "O 3.63 9.62 8.15", "O 9.25 3.18 8.13", "O -1.97 9.67 8.13", "O 3.64 3.21 8.12"]}, "run_times": ["r²SCAN+rVV10 relaxation of the starting surface in our DFT code, with other functionals' single points (108 atoms): 796 s on 16 vCPUs (AMD EPYC).", "r²SCAN+rVV10 relaxations of a gas in our DFT code, with other functionals' single points, 5 runs (2 to 3 atoms): 143 to 1,851 s each on 8 vCPUs (AMD EPYC, Intel Xeon).", "r²SCAN+rVV10 relaxations with the treatment undone, in our DFT code (108 atoms): 396 s on 16 vCPUs (Intel Xeon).", "HSE06 single points in our DFT code, from r²SCAN+rVV10's states (108 atoms): 33 s on one H200.", "basin hopping on the learned potentials PET-MAD-XS and PET-MAD-S (1.6), 2 runs (110 atoms): 1,100 to 1,198 s each on 16 vCPUs (Intel Xeon).", "random changes to structures, with no calculation: 9 s on 4 vCPUs (AMD EPYC).", "relaxations with a learned potential, and not DFT, 2 runs (110 atoms): 1 to 10 s each on one shared H100.", "r²SCAN+rVV10 relaxations of a coverage's candidates in our DFT code, with other functionals' single points (110 atoms): 2,941 s on 16 vCPUs (Intel Xeon).", "r²SCAN+rVV10 relaxations of the surfaces that products leave behind, in our DFT code, with other functionals' single points (107 atoms): 722 s on 16 vCPUs (Intel Xeon).", "HSE06 single points in our DFT code, from r²SCAN+rVV10's states (110 atoms): 1,877 s on 32 vCPUs (AMD EPYC 9755)."]}